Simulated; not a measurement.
{"material": "amorphous SiO₂/largely crystalline HfO₂ with an oxide layer of 75% Ra and 25% Ta", "family": "dipole layers between amorphous silica and largely crystalline hafnia", "design": {"dopant": "Ra", "codopant": "Ta", "share": 25}, "added_cations_1e14_per_cm2": {"Ra": 5.44, "Ta": 1.81}, "method": "Learned potentials made this structure. NEP89 quenched the two films, and PET-MAD relaxed them, and then, with every mass set to 25 u, melted the middle of the stack at 5000 K, held it at 3200 K for 4.5 ps, cooled it to 1400 K in 9 ps and then to 100 K, and relaxed it. r²SCAN at 500 eV (PAW, Γ point, dipole correction) then relaxed it for up to 12 steps, towards 0.12 eV/Å. Atoms tagged 0 stayed where the potentials put them, and those tagged 2 moved as one body. The undoped stacks' and crystalline oxides' values were calculated beforehand in the DFT code, with the same PAW files. A threshold shift is the vacuum step of a blank, which is the same stack with a layer of HfO₂, less this stack's.", "check_against_measurements": "This method missed its check: for six elements, differences between mean shifts were 0.32 V off, where 0.25 was allowed and predicting no change gives 0.44. That supports a large change's direction, and not its size. The other quantities are unchecked. No measured shift was compared for Ra.", "limits": "There is no silicon channel, gate metal or fixed charge, and the layer was put at the interface by hand. The potentials have no explicit long-range electrostatics. PET-MAD's energies favour large dipoles more than r²SCAN's do, so it probably exaggerates differences between layers. The slab's free faces can set its gap. The melt's height is fixed by an assumed volume for each oxide, which the added thickness mostly repeats.", "note": "This is one small glass. Its step scatters from glass to glass by 0.6 to 1.2 V, depending on the layer, so only the mean of many is a prediction. A state's shares are as the DFT code divides it among the atoms, and another division would give other shares.", "zero_of_the_shifts": "The blank only adds HfO₂ to HfO₂, which should shift nothing, yet its vacuum step lies 0.26 ± 0.05 V from that of the stack with no layer, for an unknown cause. So the zero of these shifts is unsure by about that much, and those from the blank were mostly more negative than the measured ones.", "threshold_shift_of_all_cells_V": {"mean": -0.951, "standard_error": 0.089, "cells": 128, "mean_from_the_stack_with_no_layer": -0.686}, "r2SCAN": {"vacuum_step_hafnia_less_silica_eV": 0.836, "slab_gap_eV": 3.232, "highest_filled_state_shares": {"Si": 0.0, "O": 0.96, "Hf": 0.04, "Ra": 0.0, "Ta": 0.0}, "lowest_empty_state_shares": {"Si": 0.28, "O": 0.67, "Hf": 0.01, "Ra": 0.04, "Ta": 0.0}, "threshold_shift_V": -2.462, "largest_force_left_eV_per_angstrom": 0.091, "dopants": {"Ra": {"effective_coordination_number": 6.15, "oxygen_bond_angstrom": 2.82, "share_of_its_oxygens_on_Si": 0.16, "share_of_its_oxygens_on_Hf": 0.81}, "Ta": {"effective_coordination_number": 4.44, "oxygen_bond_angstrom": 1.909, "share_of_its_oxygens_on_Si": 0.2, "share_of_its_oxygens_on_Hf": 0.6}}, "Si_O_Si_bridges": 46, "oxygens_on_one_Si": 4, "O_O_bonds": 0}, "structure_from_the_learned_potentials": {"cell_angstrom": [10.5, 10.5, 30.0], "elements": "Si Si O O Si O O Si O Si Si Si O O O O Si Si O O O O Si O O O O O Si O Si O O O O O Si O Si O Si O O O O O O O O O Si O Si Si Si Si O Si O O O O O Si Si O O O O O O Si O O O O O O Hf O O O O O Hf O O Hf O Hf O O Hf O O O Hf Hf O Hf Hf O O Hf O O O O Hf Hf O Hf Hf Hf O O O O Hf O O O O O O O Hf O Hf Hf O O Hf O O O O Hf Hf Hf O Hf O O O O O Ra Ta O Ra O O Ta Ra Ra Ra O O Ra O O O", "tags": "1001111011100101110100101010010110101001110001111110100011100001001110101122122121122222211111211212222112122221212111122211111121222121212111221111111111111111111", "positions_angstrom": [[8.982, 3.533, 11.749], [10.06, 7.42, 6.225], [2.42, 7.739, 7.363], [3.377, 7.947, 9.663], [10.331, 0.917, 12.849], [0.664, 3.559, 9.366], [6.158, 5.533, 10.06], [6.4, 3.985, 6.771], [3.559, 8.243, 16.376], [2.407, 1.913, 11.788], [5.296, 2.562, 12.133], [7.18, 6.887, 5.919], [9.618, 8.591, 7.277], [1.421, 1.328, 12.928], [2.889, 2.609, 8.287], [0.712, 9.548, 9.817], [1.063, 4.404, 10.688], [7.54, 4.931, 9.448], [6.654, 5.325, 5.829], [1.673, 5.879, 10.472], [2.307, 5.9, 5.568], [6.117, 7.909, 5.188], [4.87, 5.163, 10.948], [0.992, 3.598, 6.762], [3.981, 4.282, 9.945], [8.722, 7.001, 5.359], [9.733, 7.785, 11.058], [6.251, 1.048, 8.335], [8.091, 9.01, 7.642], [5.247, 4.185, 12.159], [3.432, 8.661, 8.214], [2.234, 1.043, 10.447], [2.042, 3.478, 11.61], [0.709, 1.144, 8.209], [8.079, 3.749, 10.434], [4.889, 4.062, 7.341], [8.376, 7.734, 10.163], [2.571, 5.163, 8.042], [4.986, 8.916, 5.813], [1.791, 8.102, 11.745], [1.631, 0.208, 9.177], [10.313, 9.894, 12.31], [0.806, 8.001, 5.321], [0.138, 6.085, 6.986], [6.625, 2.439, 6.19], [6.009, 9.292, 13.013], [5.615, 2.135, 10.598], [8.258, 3.992, 13.116], [10.241, 4.571, 11.628], [8.475, 6.261, 9.505], [2.706, 7.081, 10.838], [2.778, 10.134, 8.206], [0.433, 8.851, 11.238], [1.266, 2.675, 8.096], [3.678, 4.028, 8.408], [6.469, 0.862, 6.71], [4.013, 6.404, 11.554], [6.379, 9.443, 11.486], [6.27, 2.183, 13.336], [7.447, 4.266, 7.971], [7.717, 10.283, 6.654], [4.834, 8.659, 7.419], [3.55, 8.438, 5.126], [6.141, 0.753, 9.933], [1.484, 5.181, 6.816], [7.299, 7.582, 7.404], [3.869, 1.831, 12.465], [8.166, 9.063, 9.242], [9.587, 2.022, 11.903], [5.354, 0.035, 5.786], [7.322, 0.244, 10.996], [2.321, 7.546, 5.749], [0.044, 6.183, 20.114], [7.154, 5.927, 19.278], [3.706, 4.343, 24.822], [6.152, 7.838, 24.87], [7.34, 0.767, 21.237], [6.471, 6.086, 23.058], [7.588, 0.838, 23.338], [2.288, 3.642, 16.084], [3.75, 6.082, 22.862], [5.682, 4.679, 14.858], [2.515, 0.892, 21.214], [9.005, 9.585, 22.861], [7.589, 4.337, 23.344], [8.959, 7.838, 24.819], [3.705, 0.838, 24.813], [2.34, 7.835, 23.34], [6.147, 0.833, 24.863], [7.609, 8.936, 17.176], [2.068, 6.966, 18.339], [9.119, 10.36, 17.754], [1.143, 9.884, 20.657], [8.792, 7.142, 17.805], [8.953, 0.84, 24.814], [10.368, 0.923, 20.353], [2.098, 6.338, 20.268], [10.253, 6.085, 24.447], [7.538, 4.291, 21.239], [2.34, 4.337, 23.344], [5.005, 9.584, 24.442], [6.47, 2.588, 23.056], [1.225, 9.586, 23.06], [8.799, 7.277, 19.85], [5.034, 1.719, 19.643], [6.15, 4.333, 24.874], [9.919, 8.943, 20.167], [8.999, 2.591, 22.862], [5.002, 6.084, 24.45], [2.337, 0.838, 23.342], [3.75, 2.594, 22.863], [2.23, 2.017, 17.164], [7.591, 7.835, 23.343], [6.611, 2.579, 20.703], [1.221, 6.085, 23.053], [5.039, 3.956, 20.827], [7.101, 2.149, 15.873], [8.542, 9.326, 15.455], [3.411, 2.687, 20.615], [8.957, 4.343, 24.82], [3.753, 9.583, 22.857], [1.22, 2.586, 23.052], [0.206, 1.918, 16.809], [4.249, 1.826, 16.836], [2.12, 8.065, 21.202], [6.168, 4.056, 17.636], [7.416, 5.656, 17.28], [9.838, 1.025, 14.352], [10.252, 9.585, 24.449], [5.94, 5.84, 20.868], [0.902, 7.834, 24.87], [0.896, 0.838, 24.871], [5.002, 2.586, 24.449], [8.318, 4.722, 15.685], [0.9, 4.334, 24.87], [7.704, 2.046, 19.072], [3.709, 7.836, 24.812], [8.652, 0.145, 19.712], [10.251, 2.586, 24.446], [6.065, 1.957, 17.615], [7.258, 7.486, 21.255], [10.246, 0.01, 16.116], [6.476, 9.584, 23.05], [8.999, 6.088, 22.861], [6.568, 7.21, 16.412], [2.284, 4.405, 21.12], [0.489, 8.537, 16.316], [4.577, 10.353, 15.001], [2.043, 8.641, 17.32], [7.13, 7.974, 11.194], [4.967, 9.359, 20.364], [2.307, 2.789, 18.982], [1.939, 0.068, 16.376], [7.027, 3.531, 14.64], [0.151, 3.665, 14.878], [10.183, 3.538, 20.414], [7.892, 7.415, 13.894], [5.243, 9.905, 10.333], [6.206, 10.382, 17.265], [3.939, 5.465, 16.825], [4.286, 6.572, 20.044], [7.506, 8.995, 19.25], [2.143, 9.726, 18.938]]}, "structure_after_r2SCAN": {"cell_angstrom": [10.5, 10.5, 30.0], "elements": "Si Si O O Si O O Si O Si Si Si O O O O Si Si O O O O Si O O O O O Si O Si O O O O O Si O Si O Si O O O O O O O O O Si O Si Si Si Si O Si O O O O O Si Si O O O O O O Si O O O O O O Hf O O O O O Hf O O Hf O Hf O O Hf O O O Hf Hf O Hf Hf O O Hf O O O O Hf Hf O Hf Hf Hf O O O O Hf O O O O O O O Hf O Hf Hf O O Hf O O O O Hf Hf Hf O Hf O O O O O Ra Ta O Ra O O Ta Ra Ra Ra O O Ra O O O", "tags": "1001111011100101110100101010010110101001110001111110100011100001001110101122122121122222211111211212222112122221212111122211111121222121212111221111111111111111111", "positions_angstrom": [[8.968, 3.564, 11.83], [10.06, 7.42, 6.225], [2.42, 7.739, 7.363], [3.375, 7.919, 9.639], [10.328, 0.968, 12.926], [0.648, 3.571, 9.341], [6.151, 5.529, 10.064], [6.4, 3.985, 6.771], [3.564, 8.3, 16.458], [2.406, 1.941, 11.802], [5.311, 2.56, 12.17], [7.18, 6.887, 5.919], [9.618, 8.591, 7.277], [1.393, 1.47, 12.962], [2.889, 2.609, 8.287], [0.718, 9.518, 9.783], [1.051, 4.404, 10.682], [7.544, 4.932, 9.474], [6.654, 5.325, 5.829], [1.649, 5.884, 10.437], [2.307, 5.9, 5.568], [6.117, 7.909, 5.188], [4.858, 5.158, 10.953], [0.992, 3.598, 6.762], [4.0, 4.288, 9.919], [8.722, 7.001, 5.359], [9.697, 7.843, 11.088], [6.251, 1.048, 8.335], [8.091, 9.01, 7.642], [5.201, 4.183, 12.162], [3.432, 8.661, 8.214], [2.205, 1.032, 10.471], [2.101, 3.502, 11.524], [0.709, 1.144, 8.209], [8.095, 3.775, 10.47], [4.889, 4.062, 7.341], [8.341, 7.757, 10.207], [2.571, 5.163, 8.042], [4.986, 8.916, 5.813], [1.78, 8.106, 11.726], [1.625, 0.207, 9.192], [10.397, 9.981, 12.287], [0.806, 8.001, 5.321], [0.138, 6.085, 6.986], [6.625, 2.439, 6.19], [5.862, 9.306, 13.003], [5.631, 2.136, 10.614], [8.257, 4.069, 13.178], [10.257, 4.559, 11.643], [8.454, 6.286, 9.521], [2.682, 7.077, 10.825], [2.778, 10.134, 8.206], [0.422, 8.884, 11.244], [1.266, 2.675, 8.096], [3.678, 4.028, 8.408], [6.469, 0.862, 6.71], [3.982, 6.393, 11.542], [6.302, 9.427, 11.502], [6.293, 2.219, 13.363], [7.447, 4.266, 7.971], [7.717, 10.283, 6.654], [4.834, 8.659, 7.419], [3.55, 8.438, 5.126], [6.117, 0.746, 9.951], [1.484, 5.181, 6.816], [7.299, 7.582, 7.404], [3.873, 1.826, 12.456], [8.155, 9.064, 9.234], [9.528, 2.038, 11.972], [5.354, 0.035, 5.786], [7.281, 0.204, 11.003], [2.321, 7.546, 5.749], [0.152, 6.204, 20.295], [7.288, 5.877, 19.499], [3.815, 4.337, 25.067], [6.26, 7.832, 25.115], [7.475, 0.78, 21.466], [6.58, 6.08, 23.302], [7.696, 0.832, 23.582], [2.28, 3.69, 16.322], [3.859, 6.077, 23.106], [5.669, 4.75, 14.856], [2.615, 0.894, 21.457], [9.113, 9.579, 23.106], [7.697, 4.331, 23.588], [9.067, 7.832, 25.063], [3.814, 0.833, 25.058], [2.448, 7.829, 23.584], [6.255, 0.827, 25.107], [7.653, 8.963, 17.382], [2.186, 7.03, 18.521], [9.174, 10.376, 17.918], [1.257, 9.903, 20.85], [8.87, 7.134, 18.001], [9.061, 0.834, 25.059], [10.476, 0.93, 20.506], [2.217, 6.371, 20.447], [10.361, 6.08, 24.692], [7.635, 4.267, 21.485], [2.448, 4.331, 23.589], [5.113, 9.578, 24.686], [6.578, 2.582, 23.3], [1.333, 9.58, 23.304], [8.902, 7.284, 20.051], [5.099, 1.745, 19.876], [6.259, 4.327, 25.118], [10.007, 8.959, 20.378], [9.107, 2.585, 23.106], [5.11, 6.078, 24.694], [2.445, 0.832, 23.587], [3.858, 2.588, 23.108], [2.21, 2.074, 17.388], [7.7, 7.829, 23.588], [6.701, 2.574, 20.921], [1.329, 6.079, 23.297], [5.135, 3.963, 21.07], [6.935, 2.185, 15.951], [8.545, 9.284, 15.624], [3.479, 2.701, 20.837], [9.065, 4.337, 25.064], [3.861, 9.577, 23.102], [1.328, 2.58, 23.297], [0.207, 1.925, 16.876], [4.238, 1.85, 17.11], [2.225, 8.064, 21.42], [6.227, 4.086, 17.785], [7.496, 5.674, 17.49], [9.855, 0.991, 14.428], [10.36, 9.579, 24.693], [6.058, 5.829, 21.084], [1.01, 7.828, 25.114], [1.004, 0.832, 25.116], [5.11, 2.58, 24.693], [8.276, 4.751, 15.787], [1.008, 4.328, 25.114], [7.74, 2.037, 19.264], [3.817, 7.831, 25.056], [8.752, 0.156, 19.906], [10.359, 2.58, 24.691], [6.07, 1.987, 17.815], [7.372, 7.472, 21.482], [10.264, 0.008, 16.257], [6.584, 9.578, 23.294], [9.107, 6.082, 23.106], [6.573, 7.215, 16.678], [2.396, 4.436, 21.36], [0.53, 8.562, 16.523], [4.616, 10.487, 15.183], [2.107, 8.702, 17.484], [7.077, 7.971, 11.207], [5.072, 9.41, 20.625], [2.335, 2.793, 19.23], [1.968, 0.114, 16.566], [7.009, 3.584, 14.744], [0.183, 3.741, 15.034], [10.296, 3.552, 20.785], [7.556, 7.38, 14.105], [5.196, 9.906, 10.303], [6.263, 10.419, 17.44], [3.999, 5.541, 16.991], [4.404, 6.569, 20.262], [7.59, 9.007, 19.448], [2.24, 9.761, 19.135]]}, "run_times": ["melt and quench of 2 cells with the learned potential PET-MAD, 64 runs (163 atoms): 2,093 to 5,482 s each on 4 vCPUs (AMD EPYC, Intel Xeon).", "r²SCAN relaxation, 128 runs (163 atoms): 359 to 2,235 s each on 16 vCPUs (AMD EPYC, Intel Xeon).", "HSE06 single point, 4 runs (163 atoms): 521 to 1,198 s each on 16 vCPUs (AMD EPYC, Intel Xeon)."]}